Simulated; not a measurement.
{"formula": "CsTc(SO4)2", "space_group": "P-3", "property": "orbital make-up of the electronic states", "method": {"name": "r²SCAN, with Löwdin's projections of the states", "program": "our DFT code", "known_error": "In our tests on 61 crystals, our DFT code and VASP agreed within 0.05 eV on a centre and 1 point on a share nine times in ten, but another choice of orbitals often changes a share by 10 to 60% of itself, and typically moves a centre by 0.1 eV, or by 0.3 for an early metal's d and 0.7 for a metal's p."}, "notes": ["Our DFT code projects the states on free atoms' orbitals, made orthogonal by Löwdin's method, and our own script averages over energy, so counts and shares are approximate.", "A shell's centre is the mean energy of the middle 80% of its filled states, over all its element's atoms, and its marks are the means around their 10% and 90% points. Its count includes its share of the bonds, so a formally empty shell has one too.", "Energies are from the valence-band top, and states are counted down to −12 eV, or −17 for Cs 5p. A shell may have gaps between its marks, so its centre is a mean and needn't be a level. Weight in a distant band can pull a mark far out, and the centre too.", "The shares of the highest filled and the lowest empty state are means over any states that are degenerate with them. Those within 0.3 eV can differ, since a flatter band nearby can outweigh that state.", "The rest of the states lies in shells that aren't named, such as most elements' outer s, or in no orbital, as between the atoms. Most metals' empty p shells aren't projected on, so their neighbours' counts and shares take in part of that weight.", "The empty d shell of Cs isn't projected on, so the other atoms' shares take in part of that weight.", "These states are calculated without spin–orbit coupling, which would split Cs 5p.", "The remaining notes are on the crystal's structure and ground state.", "r²SCAN can choose the wrong magnetic order, or give one to a crystal that really has none."], "caution": "Some of these results are doubtful; see the notes after them.", "structure": {"cell": {"a": 4.876, "c": 8.997}, "sites": [["Cs", "1a", 0, 0, 0], ["Tc", "1b", 0, 0, 0.5], ["S", "2d", "1/3", "2/3", 0.3065], ["O", "2d", "1/3", "2/3", 0.1451], ["O", "6g", 0.061, 0.3644, 0.3615]], "relaxed_in": "r²SCAN", "starting_structure": "a calculated one, made by putting other elements into a structure from the Materials Project or the Crystallography Open Database and relaxing it with the learned potential PET-OMat"}, "values": {"filled_shells": {"Cs 5p": {"electrons_per_atom": 6.0, "centre_eV": -8.39, "lower_mark_eV": -9.0, "upper_mark_eV": -7.3}, "Tc 4d": {"electrons_per_atom": 5.0, "centre_eV": -2.69, "lower_mark_eV": -8.1, "upper_mark_eV": -0.1}, "S 3p": {"electrons_per_atom": 1.2, "centre_eV": -9.13, "lower_mark_eV": -10.2, "upper_mark_eV": -5.9}, "O 2p": {"electrons_per_atom": 4.7, "centre_eV": -5.73, "lower_mark_eV": -9.5, "upper_mark_eV": -3.4}}, "shares_within_0.3_eV_of_the_valence_band_top_percent": {"Tc 4d": 85, "O 2p": 11, "S 3p": 1, "the rest": 3}, "shares_within_0.3_eV_of_the_conduction_band_bottom_percent": {"Tc 4d": 86, "O 2p": 9, "S 3p": 2, "the rest": 3}, "shares_of_the_highest_filled_state_percent": {"Tc 4d": 85, "O 2p": 12, "S 3p": 1, "the rest": 2}, "shares_of_the_lowest_empty_state_percent": {"Tc 4d": 85, "O 2p": 8, "S 3p": 1, "the rest": 5}, "other_spins_edge_below_the_valence_band_top_eV": 0.76, "other_spins_edge_above_the_conduction_band_bottom_eV": 1.31, "top_and_bottom_have_opposite_spins": false}, "ground_state": {"method": "r²SCAN", "program": "our DFT code", "energy_above_hull_meV_per_atom": 21, "magnetic_order": "ferromagnetic", "kind_of_order_is_decided_in_this_method": false}, "notes_on_the_results": {"notes": ["What a shell has below the lowest energy that is counted, as in the 2s bands of N, O and F, is left out, so its count can be short. That limit may run through a band here, so the marks and centres of S 3p may depend on it.", "The highest energy at which Cs 5p holds most of the states is −7.91 eV, and the next band begins 0.85 eV above that.", "The remaining notes are on the crystal's structure and ground state.", "The magnetic order is undecided, since the lowest states are too close to rank with confidence.", "A distortion to a lower symmetry strains the crystal by up to 0.6% and shifts atoms by up to 0.09 Å, which is averaged out in the structure that is given.", "Without a U, the gap in r²SCAN of a compound with moments on an open d shell can be several times too narrow."]}, "run_times": {"this_property": ["Our DFT code, r²SCAN single point with density of states (12 atoms, 196 k-points, 1,183-point k-mesh for the density of states, spin-polarised): 2.9 min on 16 vCPUs (Intel Xeon)."]}}